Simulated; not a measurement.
{"formula": "SrMg5Ni2", "space_group": "Immm", "property": "relaxed structure and formation energy", "method": {"name": "r²SCAN", "program": "dft", "known_error": "On alloys and other crystals with few anions or none in our tests, it missed measured formation enthalpies by 0.05 eV per atom and volumes by 1.5% on average. Its competing phases and elements may have used any of our builds. Put on one zero, their energies agreed within 0.13 meV per atom in nine of ten, but about one magnetic run in fifty ended in another state."}, "notes": ["A learned potential took the relaxation's first steps, and DFT finished it. No distortion of lower symmetry was looked for, except any that an order of spins or orbitals brings, so the crystal may be unstable against one.", "The hull is built from a list of measured and predicted phases of these elements, in the same method. Most of those were relaxed by a learned potential and then loosely by DFT, which in a few left the potential's cell as it was.", "In our tests the cohesive energies of 22 transition metals missed by 0.4 eV per atom on average, and a compound carries its elements' errors in proportion.", "The states at the Fermi level are averaged over about 0.1 eV.", "A label such as Mg1 counts that element's sites, in the structure's order.", "Our list of phases has no other structure of this formula, so none was compared."], "values": {"formation_energy_eV_per_atom": -0.043, "energy_above_hull_meV_per_atom": 81, "cohesive_energy_eV_per_atom": 2.5, "band_gap_eV": 0.0, "states_at_fermi_level_per_eV_per_atom": 0.63, "unenhanced_sommerfeld_coefficient_mJ_per_K2_per_mol_of_atoms": 1.49, "density_g_per_cm3": 3.13, "volume_Å3_per_atom": 21.67, "magnetic_order": "none", "dimensions_of_bonding": 3, "is_polar": false, "nearest_neighbours_Å": {"Mg–Ni": 2.53, "Sr–Ni": 3.34}, "neighbours": {"Sr": "4 Ni at 3.34 Å and 14 Mg (4 at 3.69, 8 at 3.72 and 2 at 3.99 Å)", "Mg1": "2 Ni at 2.53 Å (180° apart), 8 Mg at 3.10 Å and 2 Sr at 3.99 Å", "Mg2": "3 Ni (1 at 2.66 and 2 at 2.72 Å), 6 Mg at 2.91 to 3.42 Å and 3 Sr (1 at 3.69 and 2 at 3.72 Å)", "Ni": "7 Mg (1 at 2.53, 2 at 2.66 and 4 at 2.72 Å) and 2 Sr at 3.34 Å"}, "lowest_mixture_of_other_formulas": [{"formula": "Mg2Ni", "space_group": "P6_222", "share_of_atoms": 0.5, "formation_energy_eV_per_atom": -0.123, "structure_is_from": "the Materials Project"}, {"formula": "SrMg2", "space_group": "P6_3/mmc", "share_of_atoms": 0.375, "formation_energy_eV_per_atom": -0.111, "structure_is_from": "the Materials Project"}, {"formula": "MgNi2", "space_group": "P6_3/mmc", "share_of_atoms": 0.125, "formation_energy_eV_per_atom": -0.167, "structure_is_from": "the Materials Project"}], "energy_above_that_mixture_meV_per_atom": 81}, "structure": {"cell": {"a": 4.268, "b": 7.972, "c": 10.19}, "sites": [["Sr", "2a", 0, 0, 0], ["Mg", "2d", 0.5, 0, 0.5], ["Mg", "8l", 0, 0.1843, 0.3322], ["Ni", "4j", 0.5, 0, 0.252]], "relaxed_in": "r²SCAN", "before_relaxation": {"source": "a calculated one from the Alexandria database", "space_group": "Immm", "cell": {"a": 4.218, "b": 8.08, "c": 10.305}, "sites": [["Sr", "2a", 0, 0, 0], ["Mg", "2d", 0.5, 0, 0.5], ["Mg", "8l", 0, 0.1853, 0.3339], ["Ni", "4j", 0.5, 0, 0.2516]]}}, "notes_on_the_results": {"notes": ["The formation energy is relative to fcc Sr (ferromagnetic in r²SCAN, unlike the real metal; the moments lower that metal by about 8 meV per Sr atom), hcp Mg and ferromagnetic fcc Ni.", "No lower state came from starting with parallel or opposed spins."]}, "run_times": {"relaxation_and_ground_state": ["The learned potential PET-OMat, first guess at the structure, which DFT may not use (8 atoms): 12 s on 4 vCPUs (AMD EPYC).", "r²SCAN single point, 7 runs (8 atoms): from 9 s (192 k-points, light settings) to 25 s (192 k-points, spin-polarised, light settings) on 4 vCPUs (AMD EPYC), summing to 2.0 min.", "r²SCAN single point, 4 runs (16 atoms, 96 k-points, spin-polarised, light settings): 9 to 11 s each on 16 vCPUs (AMD EPYC), summing to 39 s.", "r²SCAN relaxation (8 atoms, 288 k-points, 4 steps): 10 s on 16 vCPUs (AMD EPYC).", "r²SCAN single point with band energies (8 atoms, 288 k-points, bands at 228 k-points): 12 s on 16 vCPUs (AMD EPYC).", "Together these used 25 vCPU-minutes."]}}